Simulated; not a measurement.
{"material": "amorphous SiO₂/largely crystalline HfO₂ with an oxide layer of 50% Dy and 50% La", "family": "dipole layers between amorphous silica and largely crystalline hafnia", "design": {"dopant": "La", "codopant": "Dy", "share": 50}, "added_cations_1e14_per_cm2": {"Dy": 3.63, "La": 3.63}, "method": "Learned potentials made this structure. NEP89 quenched the two films, and PET-MAD relaxed them, and then, with every mass set to 25 u, melted the middle of the stack at 5000 K, held it at 3200 K for 4.5 ps, cooled it to 1400 K in 9 ps and then to 100 K, and relaxed it. r²SCAN in our DFT code at 500 eV (PAW, Γ point, dipole correction) then relaxed it for up to 12 steps, towards 0.12 eV/Å. Atoms tagged 0 stayed where the potentials put them, and those tagged 2 moved as one body. The undoped stacks' and crystalline oxides' values were calculated beforehand in our DFT code, with the same PAW files. A threshold shift is the vacuum step of a blank, which is the same stack with a layer of HfO₂, less this stack's. The learned potential is poor for open 4f shells, so it melted Y in place of Dy, and only the DFT relaxation tells the two apart. There Dy is trivalent, with its 4f electrons held in the core, so their levels are left out of the gap.", "check_against_measurements": "This method missed its check: for six elements, differences between mean shifts were 0.32 V off, where 0.25 was allowed and predicting no change gives 0.44. That supports a large change's direction, and not its size. The other quantities are unchecked. Measured with Dy alone, in other stacks: about −0.25 V from a 1 nm cap, of which an unknown share reached the interface (Van Elshocht et al., Journal of Vacuum Science and Technology B 27, 209, 2009).", "limits": "There is no silicon channel, gate metal or fixed charge, and the layer was put at the interface by hand. The potentials have no explicit long-range electrostatics. PET-MAD's energies favour large dipoles more than r²SCAN's do, so it probably exaggerates differences between layers. The slab's free faces can set its gap. The melt's height is fixed by an assumed volume for each oxide, which the added thickness mostly repeats.", "note": "This is one small glass. Its step scatters from glass to glass by 0.6 to 1.2 V, depending on the layer, so only the mean of many is a prediction. A state's shares are as our DFT code divides it among the atoms, and another division would give other shares.", "caution": "Some of these results are doubtful; see the notes after them.", "zero_of_the_shifts": "The blank only adds HfO₂ to HfO₂, which should shift nothing, yet its vacuum step lies 0.26 ± 0.05 V from that of the stack with no layer, for an unknown cause. So the zero of these shifts is unsure by about that much, and those from the blank were mostly more negative than the measured ones.", "threshold_shift_of_all_cells_V": {"mean": -0.479, "standard_error": 0.073, "cells": 128, "mean_from_the_stack_with_no_layer": -0.215}, "r2SCAN": {"vacuum_step_hafnia_less_silica_eV": -0.473, "slab_gap_eV": 4.064, "highest_filled_state_shares": {"Si": 0.0, "O": 0.96, "Hf": 0.04, "Dy": 0.0, "La": 0.0}, "lowest_empty_state_shares": {"Si": 0.08, "O": 0.47, "Hf": 0.05, "Dy": 0.05, "La": 0.34}, "threshold_shift_V": -1.359, "largest_force_left_eV_per_angstrom": 0.106, "dopants": {"Dy": {"effective_coordination_number": 5.05, "oxygen_bond_angstrom": 2.254, "share_of_its_oxygens_on_Si": 0.45, "share_of_its_oxygens_on_Hf": 0.5}, "La": {"effective_coordination_number": 5.61, "oxygen_bond_angstrom": 2.447, "share_of_its_oxygens_on_Si": 0.57, "share_of_its_oxygens_on_Hf": 0.48}}, "Si_O_Si_bridges": 41, "oxygens_on_one_Si": 14, "O_O_bonds": 0}, "structure_from_the_learned_potentials": {"cell_angstrom": [10.5, 10.5, 30.0], "elements": "Si O O O O Si O Si O O O O O O O O Si O O O O Si Si O Si Si Si Si O O O O O O O O O Si O O O Si Si O O O Si O Si Si Si Si O O Si O O O O O O O Si Si O O Si Si O Si O O Hf O O O Hf O O Hf O Hf Hf Hf O O O Hf Hf Hf O O O O O O O O O O O Hf O Hf Hf O O O Hf Hf O Hf O Hf O O O O O Hf Hf O O O O O Hf O O O O Hf Hf O Hf O O O O O O O Hf Hf O Dy La O O O La O La Dy O Dy O Dy O O O O La O", "tags": "11111001100110100000000001110111011111111100100110011011011010110000000121211111112121121212121212212222112111111121222221222111221221112222122211111111111111111111", "positions_angstrom": [[10.478, 9.192, 11.041], [6.304, 3.831, 11.81], [5.936, 10.11, 15.416], [6.587, 7.979, 13.833], [3.964, 0.031, 10.629], [8.188, 0.898, 7.114], [1.486, 5.811, 5.465], [3.737, 10.292, 12.228], [1.161, 6.275, 13.455], [5.612, 6.841, 7.461], [10.018, 4.666, 8.724], [8.791, 3.557, 10.817], [1.91, 3.002, 14.313], [2.063, 1.444, 8.085], [8.937, 9.222, 10.517], [3.98, 1.221, 6.136], [5.26, 0.381, 6.707], [0.76, 6.857, 7.78], [5.217, 0.581, 8.308], [10.128, 4.132, 6.218], [8.543, 2.496, 7.44], [6.962, 6.324, 8.26], [1.515, 7.2, 6.374], [6.756, 0.891, 6.302], [4.861, 9.972, 9.416], [6.242, 6.381, 14.373], [10.035, 2.508, 11.068], [9.372, 0.317, 13.244], [9.312, 0.175, 6.14], [2.863, 1.101, 12.817], [8.145, 5.874, 11.763], [1.718, 5.682, 9.994], [3.102, 7.544, 6.588], [7.707, 5.676, 14.52], [5.286, 3.027, 14.326], [5.225, 10.183, 12.91], [6.281, 9.424, 10.042], [1.53, 3.621, 15.793], [1.091, 10.17, 10.355], [10.473, 1.805, 9.641], [6.788, 5.352, 9.627], [5.153, 3.951, 13.016], [1.259, 4.335, 6.178], [4.125, 8.691, 8.723], [0.993, 2.908, 11.809], [7.865, 5.227, 7.394], [2.407, 1.551, 6.455], [2.867, 8.98, 12.595], [1.399, 6.57, 15.054], [0.943, 5.465, 8.601], [9.067, 4.085, 7.473], [7.756, 9.167, 9.406], [10.254, 9.538, 12.658], [0.387, 9.993, 8.004], [6.382, 9.653, 13.941], [6.179, 8.092, 18.689], [1.448, 0.438, 5.759], [10.246, 0.672, 14.53], [10.361, 7.027, 15.506], [7.754, 7.709, 8.693], [9.351, 1.42, 12.079], [8.077, 10.421, 8.459], [7.492, 4.635, 10.977], [2.332, 2.701, 12.78], [0.643, 8.482, 5.821], [5.111, 9.277, 6.382], [0.287, 9.986, 6.381], [4.492, 8.036, 7.266], [2.027, 2.975, 5.721], [0.948, 0.635, 9.005], [1.867, 4.512, 7.681], [8.676, 1.063, 18.996], [8.424, 9.774, 22.997], [0.718, 7.646, 18.558], [4.543, 9.767, 24.483], [6.271, 4.572, 18.812], [10.134, 1.051, 20.412], [5.975, 9.782, 20.587], [8.256, 6.55, 17.241], [4.762, 8.09, 20.365], [7.874, 10.24, 13.551], [7.459, 9.813, 19.167], [0.59, 1.013, 24.094], [2.156, 6.204, 19.252], [7.309, 1.025, 22.713], [3.416, 6.326, 20.86], [8.346, 9.601, 17.174], [5.841, 1.02, 24.107], [7.439, 6.269, 19.17], [3.181, 6.258, 23.003], [8.697, 9.829, 20.887], [1.734, 9.76, 24.521], [0.562, 9.618, 16.715], [4.544, 6.262, 24.484], [3.43, 7.898, 18.701], [1.736, 6.258, 24.521], [3.464, 9.765, 20.777], [6.989, 6.274, 24.535], [1.739, 2.759, 24.52], [0.974, 4.573, 18.821], [4.594, 4.518, 22.519], [0.592, 8.011, 24.098], [4.59, 1.015, 22.522], [0.591, 4.511, 24.097], [2.189, 2.848, 19.074], [0.758, 6.273, 20.732], [4.547, 2.77, 24.476], [0.75, 2.777, 20.625], [7.388, 2.792, 19.094], [10.189, 8.031, 20.494], [3.476, 4.591, 18.923], [4.754, 0.985, 20.339], [8.736, 8.073, 19.137], [10.08, 4.487, 20.384], [9.836, 1.025, 22.51], [3.419, 2.767, 20.816], [9.841, 8.019, 22.514], [4.594, 8.01, 22.525], [9.794, 9.774, 24.468], [5.84, 4.52, 24.109], [8.427, 6.274, 23.002], [5.921, 2.726, 20.524], [7.312, 8.022, 22.717], [6.99, 2.772, 24.529], [6.986, 9.772, 24.526], [8.764, 4.449, 18.798], [4.862, 4.534, 20.381], [0.696, 9.763, 20.301], [2.063, 1.01, 22.706], [9.795, 6.269, 24.476], [3.499, 1.189, 18.741], [8.425, 2.775, 22.998], [3.18, 9.761, 23.004], [8.682, 6.177, 20.821], [9.655, 8.078, 17.223], [2.474, 2.855, 16.862], [9.838, 4.522, 22.513], [2.067, 8.009, 22.713], [7.311, 4.527, 22.718], [2.063, 4.51, 22.707], [8.685, 2.82, 20.827], [9.797, 2.77, 24.47], [5.842, 8.018, 24.111], [3.179, 2.762, 22.999], [3.595, 3.688, 12.368], [8.544, 4.597, 16.394], [4.755, 8.326, 16.68], [2.442, 7.769, 15.327], [5.23, 5.6, 13.322], [3.304, 10.344, 16.268], [4.834, 1.685, 16.364], [6.133, 0.951, 18.612], [9.587, 1.139, 16.777], [2.27, 6.817, 11.673], [1.866, 5.229, 15.828], [1.774, 9.838, 14.871], [5.916, 6.346, 20.579], [2.053, 9.898, 18.516], [5.497, 6.494, 15.772], [7.598, 2.715, 16.987], [0.401, 7.669, 11.176], [0.789, 1.295, 18.591], [9.237, 7.045, 13.145], [10.423, 3.447, 16.038]]}, "structure_after_r2SCAN": {"cell_angstrom": [10.5, 10.5, 30.0], "elements": "Si O O O O Si O Si O O O O O O O O Si O O O O Si Si O Si Si Si Si O O O O O O O O O Si O O O Si Si O O O Si O Si Si Si Si O O Si O O O O O O O Si Si O O Si Si O Si O O Hf O O O Hf O O Hf O Hf Hf Hf O O O Hf Hf Hf O O O O O O O O O O O Hf O Hf Hf O O O Hf Hf O Hf O Hf O O O O O Hf Hf O O O O O Hf O O O O Hf Hf O Hf O O O O O O O Hf Hf O Dy La O O O La O La Dy O Dy O Dy O O O O La O", "tags": "11111001100110100000000001110111011111111100100110011011011010110000000121211111112121121212121212212222112111111121222221222111221221112222122211111111111111111111", "positions_angstrom": [[10.452, 9.251, 11.021], [6.12, 3.864, 11.668], [5.679, 10.233, 15.187], [6.212, 8.143, 13.5], [3.847, 0.105, 10.487], [8.188, 0.898, 7.114], [1.486, 5.811, 5.465], [3.569, 10.447, 12.085], [0.892, 6.429, 13.292], [5.612, 6.841, 7.461], [10.018, 4.666, 8.724], [8.555, 3.48, 10.556], [1.707, 3.306, 14.036], [2.063, 1.444, 8.085], [8.889, 9.205, 10.539], [3.98, 1.221, 6.136], [5.26, 0.381, 6.707], [0.76, 6.857, 7.78], [5.217, 0.581, 8.308], [10.128, 4.132, 6.218], [8.543, 2.496, 7.44], [6.962, 6.324, 8.26], [1.515, 7.2, 6.374], [6.756, 0.891, 6.302], [4.861, 9.972, 9.416], [5.876, 6.568, 14.059], [9.839, 2.5, 10.832], [9.164, 0.412, 13.028], [9.312, 0.175, 6.14], [2.625, 1.238, 12.642], [8.107, 5.782, 11.584], [1.704, 5.713, 9.988], [3.102, 7.544, 6.588], [7.354, 5.906, 14.223], [4.96, 3.236, 14.098], [5.078, 10.469, 12.697], [6.264, 9.422, 10.058], [1.271, 3.966, 15.482], [1.049, 10.273, 10.39], [10.387, 1.803, 9.454], [6.632, 5.36, 9.55], [4.885, 4.086, 12.752], [1.259, 4.335, 6.178], [4.125, 8.691, 8.723], [0.737, 2.962, 11.617], [7.865, 5.227, 7.394], [2.407, 1.551, 6.455], [2.767, 9.111, 12.483], [1.088, 6.848, 14.86], [0.943, 5.465, 8.601], [9.067, 4.085, 7.473], [7.736, 9.17, 9.4], [10.183, 9.631, 12.63], [0.387, 9.993, 8.004], [6.153, 9.801, 13.724], [5.804, 8.57, 18.316], [1.448, 0.438, 5.759], [9.998, 1.027, 14.226], [10.029, 7.248, 15.279], [7.754, 7.709, 8.693], [9.119, 1.345, 11.732], [8.077, 10.421, 8.459], [7.341, 4.594, 10.842], [2.104, 2.846, 12.542], [0.643, 8.482, 5.821], [5.111, 9.277, 6.382], [0.287, 9.986, 6.381], [4.492, 8.036, 7.266], [2.027, 2.975, 5.721], [0.948, 0.635, 9.005], [1.867, 4.512, 7.681], [8.317, 1.55, 18.646], [8.057, 10.28, 22.618], [0.34, 8.088, 18.211], [4.177, 10.273, 24.104], [5.914, 5.064, 18.453], [9.779, 1.521, 20.046], [5.616, 10.273, 20.203], [7.844, 7.05, 16.859], [4.397, 8.577, 19.999], [7.708, 10.26, 13.364], [7.103, 10.302, 18.787], [0.223, 1.518, 23.715], [1.787, 6.671, 18.897], [6.942, 1.531, 22.335], [3.059, 6.814, 20.489], [8.038, 10.089, 16.828], [5.474, 1.526, 23.729], [7.069, 6.765, 18.804], [2.814, 6.764, 22.624], [8.331, 10.316, 20.505], [1.368, 10.266, 24.142], [0.23, 10.011, 16.375], [4.177, 6.767, 24.106], [3.052, 8.357, 18.354], [1.369, 6.763, 24.143], [3.098, 10.253, 20.395], [6.622, 6.779, 24.156], [1.372, 3.264, 24.142], [0.608, 5.035, 18.458], [4.227, 5.023, 22.141], [0.225, 8.516, 23.72], [4.223, 1.521, 22.143], [0.224, 5.016, 23.718], [1.831, 3.316, 18.736], [0.407, 6.747, 20.386], [4.18, 3.275, 24.098], [0.385, 3.257, 20.269], [7.051, 3.292, 18.733], [9.824, 8.5, 20.13], [3.116, 5.073, 18.554], [4.41, 1.475, 19.984], [8.368, 8.558, 18.768], [9.725, 4.977, 20.026], [9.47, 1.53, 22.131], [3.062, 3.263, 20.447], [9.474, 8.525, 22.136], [4.227, 8.516, 22.146], [9.427, 10.28, 24.089], [5.474, 5.026, 23.731], [8.06, 6.779, 22.624], [5.564, 3.216, 20.145], [6.945, 8.528, 22.338], [6.623, 3.277, 24.151], [6.62, 10.277, 24.148], [8.413, 4.974, 18.433], [4.504, 5.025, 20.007], [0.328, 10.234, 19.93], [1.696, 1.516, 22.327], [9.428, 6.774, 24.097], [3.149, 1.644, 18.405], [8.058, 3.28, 22.62], [2.813, 10.267, 22.625], [8.328, 6.686, 20.449], [9.291, 8.526, 16.89], [2.16, 3.185, 16.568], [9.472, 5.028, 22.135], [1.7, 8.514, 22.334], [6.944, 5.033, 22.34], [1.696, 5.015, 22.329], [8.321, 3.333, 20.449], [9.43, 3.276, 24.091], [5.476, 8.523, 23.733], [2.812, 3.268, 22.62], [3.366, 3.787, 12.05], [8.318, 5.06, 16.105], [4.359, 8.535, 16.323], [2.067, 8.096, 15.097], [4.918, 5.762, 12.947], [2.986, 10.649, 15.993], [4.494, 1.97, 16.122], [5.785, 1.453, 18.237], [9.278, 1.59, 16.442], [2.239, 6.863, 11.667], [1.66, 5.554, 15.633], [1.462, 10.155, 14.573], [5.558, 6.844, 20.212], [1.729, 10.352, 18.177], [5.064, 6.648, 15.413], [7.359, 3.195, 16.653], [0.408, 7.754, 11.068], [0.439, 1.752, 18.244], [9.0, 7.166, 12.905], [10.156, 3.855, 15.646]]}, "notes_on_the_results": {"known_limit": "Where our DFT code holds a lanthanide's 4f shell in the core, it uses pslibrary's PAW files with an added f projector. That projector was set by agreement with VASP, so a repeat in VASP isn't wholly independent. "}, "run_times": ["melt and quench of 2 cells with the learned potential PET-MAD, 64 runs (164 atoms): 2,774 to 5,912 s each on 4 vCPUs (AMD EPYC, Intel Xeon).", "r²SCAN relaxation in our DFT code, 128 runs (164 atoms): 111 to 2,070 s each on 16 vCPUs (AMD EPYC, Intel Xeon).", "HSE06 single point in our DFT code, 4 runs (164 atoms): 469 to 1,177 s each on 16 vCPUs (AMD EPYC, Intel Xeon)."]}